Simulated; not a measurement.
{"formula": "Mg4NiAu2", "space_group": "R-3m", "property": "Bader charges", "method": {"name": "r²SCAN, with Bader's analysis of the density", "program": "our DFT code", "known_error": "In our tests on over 100 crystals, our DFT code's and VASP's mean charges of an element differed by 0.01 e in the median, and by about 0.3 e at most, in perchlorates, where our DFT code's match a calculation with all the electrons."}, "notes": ["A Bader charge is not an oxidation state: in a salt it's usually smaller, and in an alloy it also counts how the atoms share the space.", "Our own script averages the atoms' charges, and gives any maximum of the density on a bond between two like atoms of a non-metal or metalloid to those atoms.", "Electrons between the atoms, as in an electride, count as an atom's unless the density has a maximum there.", "The values leave out spin–orbit coupling."], "structure": {"cell": {"a": 4.473, "c": 21.796}, "sites": [["Mg", "6c", 0, 0, 0.1262], ["Mg", "6c", 0, 0, 0.3767], ["Ni", "3a", 0, 0, 0], ["Au", "6c", 0, 0, 0.2533]], "relaxed_in": "r²SCAN", "starting_structure": "a calculated one from the Alexandria database"}, "values": {"mean_charges_e": {"Mg": 1.56, "Ni": -1.02, "Au": -2.61}, "mean_basin_volumes_Å3": {"Mg": 6.4, "Ni": 20.6, "Au": 40.0}}, "ground_state": {"method": "r²SCAN", "program": "our DFT code", "energy_above_hull_meV_per_atom": 31, "magnetic_order": "none"}, "run_times": {"this_property": ["Our DFT code, r²SCAN single point with Bader charges (7 atoms, 864 k-points): 21 s on 4 vCPUs (AMD EPYC)."]}}